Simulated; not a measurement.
{"formula": "AuSnSe2", "space_group": "R-3m", "property": "electric field gradients and quadrupole couplings", "method": {"name": "r²SCAN", "program": "dft", "known_error": "These runs use's own PAW data, which differ from the ground state's."}, "notes": ["The gradients are for atoms at rest. Vzz is the tensor's principal value of largest size. A coupling is the size of eQVzz/h, for the isotope's tabulated quadrupole moment Q (Stone, IAEA, INDC(NDS)-0833, 2021).", "Spin–orbit coupling is left out, which can move the gradients at and beside Au and Sn. In our tests it moved some heavy elements' by next to nothing, and Bi's in Bi₂Se₃ by over half."], "caution": "Some of these results are doubtful; see the notes after them.", "values": {"sites": {"Au": {"Vzz_1e21_V_per_m2": 2.16, "asymmetry": 0.0, "Vzz_axis": "along c", "isotope": "197Au", "quadrupole_coupling_size_MHz": 28.6, "highest_NQR_line_MHz": 14.3}, "Sn": {"Vzz_1e21_V_per_m2": 0.38, "asymmetry": 0.0}, "Se": {"Vzz_1e21_V_per_m2": -1.71, "asymmetry": 0.0}}}, "structure": {"cell": {"a": 4.046, "c": 19.257}, "sites": [["Au", "3a", 0, 0, 0], ["Sn", "3b", 0, 0, 0.5], ["Se", "6c", 0, 0, 0.2539]], "relaxed_in": "r²SCAN", "starting_structure": "a calculated one from the Alexandria database"}, "ground_state": {"method": "r²SCAN", "program": "dft", "energy_above_hull_meV_per_atom": 125, "magnetic_order": "none"}, "notes_on_the_results": {"notes": ["By Löwdin's projections in the DFT code, Au's d orbitals hold 9.73 electrons, and dxy + dx²−y² − (dxz + dyz)/2 − dz² is −0.01, with z along the axis of Vzz. These counts move charge from anions to cations, so they compare only between sites with like neighbours, and to about 0.03 electron. A positive imbalance makes Vzz more positive, but uneven p orbitals, which aren't counted, often outweigh it.", "The gradient at Au is less sure than the known error says. Those of linear gold(I) were 11 to 38% too small, and those of square-planar gold(III) up to 1.9 mm/s off, most of all where the measured one is near zero.", "At Sn and Se, a coarser mesh of k-points may change the gradient by up to a quarter, or by 0.04 × 10²¹ V/m² where it is small."]}, "run_times": {"this_property": ["r²SCAN single point with electric field gradients (4 atoms, 10,976 k-points): 37 s on 4 vCPUs (AMD EPYC).", "r²SCAN single point with electric field gradients on a coarser k-mesh as a check (4 atoms, 5,324 k-points): 1.8 min on 4 vCPUs (Intel Xeon).", "r²SCAN single point (4 atoms, 2,560 k-points): 21 s on 4 vCPUs (AMD EPYC).", "Together these used 11 vCPU-minutes."]}}